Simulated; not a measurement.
{"material": "HfO2 with Sc on 12.5% of the cation sites and compensating vacancies on 3.12% of the O sites, as a (111) film at -2% biaxial strain", "wanted": "its permittivity, stiffness and piezoelectric constants", "series": ["HfO2 with 2n Sc on cation sites and n anion vacancies, in a cell of 32 formula units, as a (111) film at -2% strain: the number n changes", "Fluorite oxides with 4 Sc on cation sites and 2 anion vacancies, in a cell of 32 formula units, as a (111) film at -2% strain: the host changes", "HfO2 with 4 X on cation sites and 2 anion vacancies, in a cell of 32 formula units, as a (111) film at -2% strain: the element X changes", "HfO2 with 4 Sc on cation sites and 2 anion vacancies, in a cell of 32 formula units, as a (111) film: the strain changes"], "method": "Plane-wave PAW DFT in our DFT code, at 0 K, in a neutral periodic cell of 32 formula units, Hf28Sc4O62, with a smooth cutoff centred at 570 eV (510 in HSE06). Structures were searched with the learned potential PET-MAD, and relaxed on the forces of r²SCAN+rVV10. The cations are in one fixed quasi-random arrangement. Vacancies and guest anions are on the lowest sites that a search of each stress-free phase found. The search for the tetragonal phase leans against forms in which Hf and Zr lose their eighth bond, so such a form can lie lower. The film is a bulk cell with no surfaces, whose plane is held at this strain from the same composition's stress-free polar phase (positive is tensile). It can stretch and shear out of that plane. The other phases are clamped to that plane, each in the lowest of the orientations that fit it best. One that wasn't found may last in an orientation that fits less well. Values in r²SCAN, PBEsol and LDA are each relaxed again in that functional, on its own lattice. Gaps are between the last filled and the first empty level on four k-points that include Γ, after a search for lower electronic states, and HSE06's are on the r²SCAN+rVV10 structures. Optical permittivities and Born charges are by perturbation theory, on k-points that our DFT code refines. The ions' harmonic response, the stiffness and the Berry phases are by finite differences on the k-point (¼, ¼, ¼).", "definitions": "Permittivities are relative and at fixed strain, stiffnesses are at fixed field, and piezoelectric constants are the proper ones. All are those of one domain, with no part from moving walls, hopping defects or a change of phase. Axes 1, 2 and 3 are x, y and z, which lie along or near each cell's a, b and c. In the polar phase a is the long axis, and c points along the polarisation as counted from the fluorite structure. The tetragonal phase has a cell like the fluorite's, and its fourfold axis is that of its largest shift, which is usually a. d33f is along the normal of the film, with the plane across it clamped. A mean is a third of the trace. Stiffnesses are the slopes of the stress in the strained state, and C13 is that of σ3. The effective polar frequency is that at which one vibration with all the Born charges' strength would give the ions' part of the permittivity. The shifts are means along axis 3, for a field or a strain along it, and linearity is tested only there. Coordinations are Hoppe's effective ones.", "known_errors": ["Mean errors of r²SCAN+rVV10 against measurements at room temperature, with marks that were set beforehand: monoclinic and polar fluorites' static permittivity, 17% on 4 values (mark 25%); bulk yttria-stabilised zirconia's static permittivity, 21% on 4 values (mark 20%) and 44% on 1 change with doping, which misses; doped tetragonal and cubic films' static permittivity, 41% on 6 values (mark 25%), which misses; yttria-stabilised zirconia's optical permittivity, 9% on 1 value (mark 10%).", "For HfO2 and its alloys alone, the sizes were off by these amounts: static permittivity −31 to +145% (8 values).", "For ZrO2 and its alloys alone, the sizes were off by these amounts: static permittivity −11 to +27% (6 values); optical permittivity +9% (1 value).", "Laboratories differ by up to about half on these permittivities. Stiffnesses, piezoelectric constants, strained films and uncompensated vacancies weren't checked against measurements.", "Against denser k-meshes, in one or two doped cells, the semilocal permittivities, stiffnesses and e33 moved by 0.2% at most, and the shears' e by under 2%, but the one k-point splits tetragonal HfO2's two equal principal values by up to 6%.", "In 16 polar cells VASP, along our DFT code's patterns of shifts, differed on average by 2.9% in the ions' part of ε33, 3.7% in e33 and 0.6% in C33.", "In 3 doped hafnias, the standard deviation between two or three quasi-random arrangements was 0 to 2% in the monoclinic phase's mean static permittivity, 1 to 5% in the polar one's, 18 to 39% in the tetragonal one's and 7 to 43% in e33.", "In 5 doped zirconias, the standard deviation between two or three quasi-random arrangements was 0 to 1% in the monoclinic phase's mean static permittivity, 1 to 10% in the polar one's, 2 to 7% in the tetragonal one's and 3 to 32% in e33."], "doubts": ["Some of these results are doubtful; see the notes after them."], "phases": {"polar orthorhombic (Pca2₁)": {"mean_static_permittivity": {"r²SCAN+rVV10": 21.3, "r²SCAN": 21.7, "PBEsol": 22.7, "LDA": 22.3}, "static_permittivity_normal_to_the_film": {"r²SCAN+rVV10": 22.3, "r²SCAN": 22.8, "PBEsol": 23.8, "LDA": 23.3}, "static_permittivity_11_22_33": {"r²SCAN+rVV10": [18.5, 20.9, 24.5], "r²SCAN": [18.9, 21.5, 24.8], "PBEsol": [19.7, 22.6, 25.7], "LDA": [19.0, 21.8, 26.2]}, "mean_optical_permittivity": {"r²SCAN+rVV10": 4.68, "r²SCAN": 4.65, "PBEsol": 5.08, "LDA": 5.1}, "e33_C_per_m2": {"r²SCAN+rVV10": -0.95, "r²SCAN": -0.86, "PBEsol": -0.92, "LDA": -0.89}, "e31_C_per_m2": {"r²SCAN+rVV10": -0.31, "r²SCAN": -0.55, "PBEsol": -0.3, "LDA": 0.23}, "e32_C_per_m2": {"r²SCAN+rVV10": -1.25, "r²SCAN": -1.22, "PBEsol": -1.21, "LDA": -1.24}, "e15_C_per_m2": {"r²SCAN+rVV10": 0.15, "r²SCAN": 0.1, "PBEsol": 0.13, "LDA": 0.27}, "e24_C_per_m2": {"r²SCAN+rVV10": 0.62, "r²SCAN": 0.62, "PBEsol": 0.65, "LDA": 0.72}, "d33f_pm_per_V": {"r²SCAN+rVV10": -3.49, "r²SCAN": -3.71, "PBEsol": -3.56, "LDA": -3.37}, "C11_C22_C33_GPa": {"r²SCAN+rVV10": [408, 420, 411], "r²SCAN": [396, 416, 412], "PBEsol": [389, 399, 392], "LDA": [412, 423, 407]}, "C23_C13_C12_GPa": {"r²SCAN+rVV10": [146, 130, 172], "r²SCAN": [143, 125, 162], "PBEsol": [141, 127, 165], "LDA": [153, 140, 185]}, "C44_C55_C66_GPa": {"r²SCAN+rVV10": [83, 67, 111], "r²SCAN": [82, 64, 109], "PBEsol": [77, 63, 105], "LDA": [80, 63, 107]}, "gap_eV": {"r²SCAN+rVV10": 4.41, "r²SCAN": 4.45, "PBEsol": 3.89, "LDA": 3.89, "HSE06": 5.53}, "lattice_constants_A": {"r²SCAN+rVV10": [5.157, 5.002, 5.041], "r²SCAN": [5.171, 5.013, 5.056], "PBEsol": [5.153, 5.0, 5.039], "LDA": [5.107, 4.959, 4.994]}, "what_explains_them_in_r²SCAN+rVV10": {"angles_deg": [88.2, 88.4, 88.6], "volume_per_cation_site_A3": 32.47, "density_g_per_cm3": 9.861, "by_element": {"Sc": {"coordination": 6.1, "bond_A": 2.115, "bader_charge_e": 2.12, "mean_born_charge_e": 3.94, "shift_against_O_pm_per_MV_per_cm": 1.01, "shift_against_O_pm_per_percent_of_strain": -0.83}, "Hf": {"coordination": 6.6, "bond_A": 2.114, "bader_charge_e": 2.72, "mean_born_charge_e": 5.15, "shift_against_O_pm_per_MV_per_cm": 0.81, "shift_against_O_pm_per_percent_of_strain": -0.73}, "O": {"coordination": 3.4, "bond_A": 2.114, "bader_charge_e": -1.36, "mean_born_charge_e": -2.58}}, "mean_stress_in_the_plane_GPa": -6.7, "anions'_mean_polar_shift_A": 0.237, "vacancies'_and_guest_anions'_sites": [{"what": "anion vacancy", "bonded_sites": ["Hf", "Hf", "Sc"], "nearest_dopant_A": 2.1, "nearest_vacancy_A": 2.6}, {"what": "anion vacancy", "bonded_sites": ["Hf", "Hf", "Sc"], "nearest_dopant_A": 2.2, "nearest_vacancy_A": 2.6}], "effective_polar_frequency_per_cm": 307, "ions'_part_of_the_permittivity_33": {"linear": 19.9, "between fields of ±1 MV/cm": 20.0}, "with_the_ions_clamped": {"e33_C_per_m2": 0.52, "C33_GPa": 468}, "ions'_part_of_e33_C_per_m2": {"linear": -1.47, "between strains of ±0.5%": -1.48}}}, "tetragonal (P4₂/nmc)": {"orientation": "It has its fourfold axis at about 55° to the film's normal.", "mean_static_permittivity": {"r²SCAN+rVV10": 28.6, "r²SCAN": 26.7, "PBEsol": 30.7, "LDA": 28.1}, "static_permittivity_normal_to_the_film": {"r²SCAN+rVV10": 32.1, "r²SCAN": 28.4, "PBEsol": 35.8, "LDA": 30.0}, "static_permittivity's_principal_values": {"r²SCAN+rVV10": [20.8, 28.2, 36.9], "r²SCAN": [19.7, 29.3, 31.1], "PBEsol": [22.0, 29.6, 40.6], "LDA": [22.2, 27.9, 34.1]}, "mean_optical_permittivity": {"r²SCAN+rVV10": 4.69, "r²SCAN": 4.65, "PBEsol": 5.08, "LDA": 5.12}, "gap_eV": {"r²SCAN+rVV10": 4.75, "r²SCAN": 4.69, "PBEsol": 4.25, "LDA": 4.23, "HSE06": 5.96}, "lattice_constants_A": {"r²SCAN+rVV10": [5.123, 5.049, 5.045], "r²SCAN": [5.147, 5.068, 5.063], "PBEsol": [5.121, 5.049, 5.045], "LDA": [5.065, 5.003, 5.0]}, "share_of_Hf_and_Zr_with_eight_bonds_of_those_that_vacancies_allow": {"r²SCAN+rVV10": 0.62, "r²SCAN": 0.43, "PBEsol": 0.57, "LDA": 0.67}, "what_explains_them_in_r²SCAN+rVV10": {"angles_deg": [87.6, 88.7, 88.4], "volume_per_cation_site_A3": 32.58, "density_g_per_cm3": 9.827, "by_element": {"Sc": {"coordination": 5.8, "bond_A": 2.118, "bader_charge_e": 2.11, "mean_born_charge_e": 3.89, "shift_against_O_pm_per_MV_per_cm": 0.86}, "Hf": {"coordination": 6.8, "bond_A": 2.135, "bader_charge_e": 2.73, "mean_born_charge_e": 5.19, "shift_against_O_pm_per_MV_per_cm": 1.1}, "O": {"coordination": 3.5, "bond_A": 2.135, "bader_charge_e": -1.37, "mean_born_charge_e": -2.6}}, "mean_stress_in_the_plane_GPa": -2.5, "anions'_mean_tetragonal_shift_along_a_b_c_A": [0.22, 0.05, 0.01], "vacancies'_and_guest_anions'_sites": [{"what": "anion vacancy", "bonded_sites": ["Hf", "Hf", "Hf", "Sc"], "nearest_dopant_A": 2.0, "nearest_vacancy_A": 5.7}, {"what": "anion vacancy", "bonded_sites": ["Hf", "Hf", "Sc", "Sc"], "nearest_dopant_A": 2.1, "nearest_vacancy_A": 5.7}], "effective_polar_frequency_per_cm": 255, "ions'_part_of_the_permittivity_33": {"linear": 26.9, "between fields of ±1 MV/cm": 27.2}}}, "monoclinic (P2₁/c)": {"not_found": "It relaxed to a structure nearer to the tetragonal phase. It ended 0.34 Å rms from the pure tetragonal phase, with 3 atoms over 0.7 Å from its sites, and 25% of the way to the monoclinic phase."}}, "changes": {"from": "HfO2 with Sc on 12.5% of the cation sites and compensating vacancies on 3.12% of the O sites, as a (111) film at 0% biaxial strain", "the polar phase's static permittivity normal to the film": {"r²SCAN+rVV10": 1.3, "r²SCAN": 1.2, "PBEsol": 1.4, "LDA": 2.1, "methods_agree_on_the_sign": "yes"}, "the polar phase's e33, in C/m²": {"r²SCAN+rVV10": -0.08, "r²SCAN": -0.08, "PBEsol": -0.12, "LDA": 0.0, "methods_agree_on_the_sign": "too close to tell"}, "the polar phase's d33 with its plane clamped, in pm/V": {"r²SCAN+rVV10": -1.66, "r²SCAN": -1.75, "PBEsol": -1.81, "LDA": -1.86, "methods_agree_on_the_sign": "yes"}, "the tetragonal phase's static permittivity normal to the film, with its fourfold axis at about 55° to the film's normal": {"r²SCAN+rVV10": 4.5, "r²SCAN": -0.1, "PBEsol": 7.8, "LDA": 2.9, "methods_agree_on_the_sign": "too close to tell", "note": "In at least one method the other case's tetragonal cell is far from its pure phase."}}, "r²SCAN+rVV10_structure_of_the_polar_phase": {"cell_A": [[10.311, 0.144, 0.172], [0.11, 10.002, 0.172], [0.11, 0.144, 10.08]], "fractional_positions": {"Sc": "0.0036 0.9930 0.9890; 0.7673 0.4914 0.7508; 0.4838 0.4879 0.4963; 0.5114 0.2675 0.2547", "Hf": "0.9811 0.9929 0.5013; 0.0150 0.7560 0.7514; 0.0184 0.7647 0.2483; 0.9842 0.4957 0.0021; 0.9852 0.4963 0.5017; 0.0132 0.2586 0.7595; 0.0158 0.2594 0.2575; 0.7609 0.9883 0.7573; 0.7612 0.9813 0.2458; 0.7314 0.7508 0.9900; 0.7335 0.7568 0.5002; 0.7655 0.4893 0.2550; 0.7333 0.2721 0.0042; 0.7414 0.2723 0.5189; 0.4850 0.9822 0.9794; 0.4843 0.9939 0.5011; 0.5154 0.7468 0.7401; 0.5160 0.7562 0.2475; 0.4827 0.4923 0.0006; 0.5113 0.2591 0.7520; 0.2605 0.9881 0.7437; 0.2737 0.9928 0.2476; 0.2342 0.7574 0.9989; 0.2343 0.7575 0.4981; 0.2654 0.4879 0.7480; 0.2675 0.4901 0.2529; 0.2296 0.2595 0.0068; 0.2334 0.2619 0.5026", "O": "0.8674 0.8553 0.8744; 0.8794 0.8573 0.6274; 0.8727 0.8522 0.3771; 0.8852 0.8847 0.1233; 0.9334 0.5908 0.8238; 0.8170 0.5889 0.5675; 0.9355 0.5901 0.3152; 0.8166 0.5916 0.0759; 0.8695 0.3589 0.8836; 0.8844 0.3549 0.6310; 0.8714 0.3586 0.3830; 0.8806 0.3530 0.1305; 0.9047 0.1052 0.8440; 0.8170 0.0956 0.5868; 0.9032 0.1018 0.3284; 0.6136 0.8795 0.8615; 0.6326 0.8945 0.6208; 0.6213 0.9009 0.3693; 0.6348 0.8962 0.1107; 0.6797 0.6522 0.8233; 0.5655 0.6600 0.5631; 0.6853 0.6630 0.3179; 0.5615 0.6615 0.0664; 0.6148 0.3812 0.8799; 0.6319 0.3917 0.6348; 0.6276 0.3735 0.3763; 0.6285 0.4033 0.1233; 0.6484 0.1288 0.8860; 0.5745 0.1565 0.5729; 0.6816 0.1521 0.1684; 0.3689 0.8541 0.8725; 0.3789 0.8513 0.6218; 0.3713 0.8547 0.3722; 0.3862 0.8540 0.1191; 0.4324 0.5810 0.8163; 0.3155 0.5869 0.5685; 0.4360 0.5858 0.3100; 0.3124 0.5862 0.0681; 0.3656 0.3484 0.8774; 0.3782 0.3455 0.6281; 0.3664 0.3562 0.3786; 0.3825 0.3517 0.1251; 0.4253 0.0839 0.8044; 0.3145 0.0875 0.5651; 0.4426 0.0909 0.3202; 0.3405 0.0991 0.0697; 0.1185 0.8888 0.8678; 0.1300 0.8943 0.6201; 0.1171 0.9015 0.3702; 0.1440 0.8960 0.1225; 0.1851 0.6578 0.8196; 0.0648 0.6624 0.5692; 0.1842 0.6635 0.3190; 0.0606 0.6682 0.0670; 0.1173 0.3917 0.8775; 0.1296 0.3943 0.6286; 0.1181 0.3949 0.3770; 0.1304 0.3976 0.1287; 0.1721 0.1482 0.8355; 0.0647 0.1563 0.5795; 0.1816 0.1584 0.3228; 0.0618 0.1585 0.0820"}}, "notes_on_the_results": {"doubts": ["In every method the tetragonal cell has distorted with the cell's own period, and only 43 to 67% of the Hf and Zr that could have eight bonds keep them. That can halve its permittivity."]}, "run_times": ["one phase's search with PET-MAD, and its r²SCAN+rVV10 relaxations in our DFT code, 3 runs (94 atoms): 1,304 to 2,056 s each on 4 vCPUs (AMD EPYC).", "one phase's search with PET-MAD, and its r²SCAN+rVV10 relaxations in our DFT code, 3 runs (94 atoms): 1,780 to 2,663 s each on 8 vCPUs (AMD EPYC).", "one phase's r²SCAN+rVV10 relaxations in our DFT code as a clamped film, with starts and steps from PET-MAD, 3 runs (94 atoms): 113 to 349 s each on 8 vCPUs (AMD EPYC, Intel Xeon).", "r²SCAN+rVV10 relaxations and responses to fields and strains, for 2 phases, in our DFT code (94 atoms): 5,600 s on 16 vCPUs (AMD EPYC).", "the phases relaxed again in r²SCAN, in our DFT code, with steps from PET-MAD (94 atoms): 261 s on 8 vCPUs (Intel Xeon).", "r²SCAN relaxations and responses to fields and strains, for 2 phases, in our DFT code (94 atoms): 1,386 s on 16 vCPUs (Intel Xeon).", "the phases relaxed again in PBEsol, in our DFT code, with steps from PET-MAD (94 atoms): 165 s on 8 vCPUs (Intel Xeon).", "PBEsol relaxations and responses to fields and strains, for 2 phases, in our DFT code (94 atoms): 1,822 s on 16 vCPUs (AMD EPYC).", "the phases relaxed again in LDA, in our DFT code, with steps from PET-MAD (94 atoms): 291 s on 8 vCPUs (Intel Xeon).", "LDA relaxations and responses to fields and strains, for 2 phases, in our DFT code (94 atoms): 1,639 s on 16 vCPUs (AMD EPYC).", "HSE06 single points in our DFT code, with a search for lower electronic states (94 atoms): 22 s on one H100."]}